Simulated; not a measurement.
{"formula": "RbLiTeCl6", "space_group": "P312", "property": "effective masses", "method": {"name": "r²SCAN+rVV10 without spin–orbit coupling or phonons, as the bare bands' conductivity masses, averaged over each edge's carriers at 300 K", "program": "The DFT code and BoltzTraP2 26.3.1", "known_error": "We have no test on bands as narrow as its holes', whose masses depend strongly on the functional, and whose real carriers often hop as small polarons, while in our tests the electrons' masses of 12 semiconductors were 8% off HSE06's."}, "notes": ["A carrier's mass is the harmonic mean over directions.", "The distance to the next band is the least at one k-point, among the states within 0.1 eV of the edge.", "Spin–orbit coupling on its heavy atoms can change the masses markedly.", "Coordinates of k are in the reciprocal axes of the conventional cell.", "The remaining notes are on the crystal's structure and ground state.", "The gap of a halide in r²SCAN+rVV10 is typically 25 to 35% too narrow, by our tests.", "With spin–orbit coupling a gap in r²SCAN+rVV10 is usually too narrow, so it needn't be nearer the real one than the gap without."], "structure": {"cell": {"a": 6.586, "c": 7.219}, "sites": [["Rb", "1a", 0, 0, 0], ["Li", "1d", "1/3", "2/3", 0.5], ["Te", "1f", "2/3", "1/3", 0.5], ["Cl", "6l", 0.3683, -0.0004, 0.7033]], "relaxed_in": "r²SCAN+rVV10", "starting_structure": "a calculated one from the Alexandria database"}, "values": {"electron_mass_mₑ": 2.2, "electron_masses_by_direction_mₑ": {"in the ab plane": 2.5, "along c": 1.7}, "electron_density_of_states_mass_mₑ": 3.1, "effective_density_of_conduction_states_at_300_K_per_cm3": 1.4e+20, "conduction_bottom_at": "near k = (0.33, 0.33, 0.26)", "distance_to_the_next_conduction_band_eV": 0.22, "hole_mass_mₑ": 27, "hole_masses_by_direction_mₑ": {"in the ab plane": 25, "along c": 31}, "hole_density_of_states_mass_mₑ": 28, "effective_density_of_valence_states_at_300_K_per_cm3": 3.7e+21, "valence_top_at": "near k = (0.29, 0.05, 0.5)", "distance_to_the_next_valence_band_eV": 0.81}, "ground_state": {"method": "r²SCAN+rVV10", "program": "dft", "energy_above_hull_meV_per_atom": 42, "magnetic_order": "none"}, "run_times": {"this_property": ["r²SCAN+rVV10 single point with band energies, 2 runs (9 atoms, 4×4×4 k-mesh): 9 s (bands at 2 k-points) and 21 s (bands at 40 k-points) on 4 vCPUs (Intel Xeon).", "r²SCAN+rVV10 single point with band energies, 3 runs (9 atoms, 4×4×4 k-mesh): from 11 s (bands at 320 k-points) to 17 s (bands at 234 k-points) on 16 vCPUs, summing to 40 s.", "BoltzTraP2, band interpolation and Boltzmann transport (9 atoms, 4 bands, 238 irreducible k-points): 6 s on 4 vCPUs (AMD EPYC).", "Together these used 13 vCPU-minutes."]}}